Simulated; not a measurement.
{"material": "amorphous Hf₀.₉Mg₀.₁O₁.₃₈N₀.₃₅ on SiGe", "family": "amorphous insulators on silicon, germanium and other cubic channels", "design": {"channel": "SiGe", "host": "Hf", "guest": "Mg", "share": 0.1, "nitrogen": 0.2}, "what": "one cell of amorphous Hf₀.₉Mg₀.₁O₁.₃₈N₀.₃₅", "formula": "Hf36Mg4N14O55", "method": "Quenched from the melt with the learned potential PET-MAD, which also gave the vibrations, and relaxed with its cell in r²SCAN (our DFT code). The gap with vibrations is from one snapshot, so its difference from the gap at rest is noisy. A gap is at Γ. It passes over one filled level for every 20 anions, and up to as many empty ones that are spread over fewer than ten atoms. The optical permittivity is from r²SCAN in VASP.", "check_against_measurements": {"summary": "This method failed its check, against internal photoemission from one group on 12 channels and photoemission from seven groups on silicon. Between channels, a change in the insulator's conduction edge over the channel's valence edge was 0.68 eV off (root mean square), where 0.5 was allowed and predicting no change gives 0.70. A change of insulator was 0.69 eV off for electrons, against 0.64, and 0.87 for holes, against 0.92. Without silica, both were about twice as far off as predicting no change. Against internal photoemission, the conduction edges of insulators other than silica lay 0.5 eV too low on silicon, on average, and 0.5 eV too high on germanium. Barriers for holes were 0.7 eV too high on average, and Al₂O₃'s and HfO₂'s on silicon 0.9 to 2.3 eV too high. Nine of the alloy channels weren't compared, SiGe among them. The channel's gap, which the barrier for electrons subtracts, is unchecked, as are the density, the permittivity and the bonds.", "properties": {}}, "caveats": ["By our own rule, a cell is partly crystallised if its cations' strongest Bragg peak is over half a perfect crystal's. Glassy ones have 0.15 to 0.4 of it, and some lie between.", "The hybrid's gaps of these glasses can miss those of real films by about 2 eV either way. Silica's is 9.9 eV against a measured 8.9 (Afanas'ev and Stesmans, 2000)."], "quench_ps": 13.8, "partly_crystallised": false, "density_g_cm3": 8.623, "optical_permittivity_zz": 4.465, "gap_ev": {"r2scan": 3.799, "hse06": 4.658, "dielectric_dependent_pbe0": 5.189, "dielectric_dependent_pbe0_with_vibrations": 4.987}, "cations": {"Hf": {"anions_around": 6.028, "median_bond_angstrom": 2.116}, "Mg": {"anions_around": 4.75, "median_bond_angstrom": 2.051}}, "largest_force_left_ev_angstrom": 0.034, "structure_from_learned_potential": {"lattice_angstrom": [[11.339, 0.0, 0.0], [0.0, 11.339, 0.0], [0.0, 0.0, 11.339]], "sites_fractional": [["O", 0.5416, 0.625, 0.4674], ["O", 0.6569, 0.4401, 0.3424], ["O", 0.9737, 0.6202, 0.2415], ["O", 0.469, 0.7486, 0.6907], ["N", 0.3102, 0.7806, 0.9339], ["O", 0.5489, 0.1995, 0.376], ["Hf", 0.4282, 0.2011, 0.5041], ["Hf", 0.1484, 0.8657, 0.965], ["Hf", 0.0588, 0.6349, 0.086], ["O", 0.0485, 0.9579, 0.4598], ["Hf", 0.3098, 0.4276, 0.3613], ["O", 0.0376, 0.9985, 0.049], ["N", 0.743, 0.0152, 0.1765], ["Hf", 0.7881, 0.4053, 0.0898], ["Hf", 0.0646, 0.356, 0.1548], ["O", 0.4072, 0.859, 0.166], ["Hf", 0.6476, 0.6637, 0.9992], ["Mg", 0.8683, 0.418, 0.6205], ["N", 0.5656, 0.4777, 0.7061], ["O", 0.7598, 0.5667, 0.6152], ["Hf", 0.6864, 0.0823, 0.3369], ["Hf", 0.3715, 0.9243, 0.3327], ["Hf", 0.6007, 0.8907, 0.1568], ["O", 0.8378, 0.1592, 0.4194], ["N", 0.3626, 0.6251, 0.3044], ["N", 0.5544, 0.9572, 0.3254], ["Hf", 0.8909, 0.0337, 0.539], ["O", 0.5234, 0.0356, 0.5678], ["O", 0.8478, 0.2538, 0.0066], ["N", 0.7533, 0.7897, 0.0909], ["Hf", 0.1186, 0.8496, 0.6127], ["O", 0.8354, 0.3495, 0.7801], ["O", 0.2404, 0.9714, 0.6435], ["O", 0.4442, 0.8323, 0.4805], ["Hf", 0.101, 0.8502, 0.3005], ["O", 0.2225, 0.5327, 0.488], ["Hf", 0.8616, 0.1814, 0.8387], ["N", 0.9699, 0.6256, 0.745], ["O", 0.5562, 0.8238, 0.9913], ["Hf", 0.6025, 0.4562, 0.5298], ["N", 0.4809, 0.9893, 0.7948], ["O", 0.732, 0.3375, 0.5393], ["O", 0.6259, 0.3291, 0.0505], ["Hf", 0.8146, 0.7029, 0.2386], ["Hf", 0.117, 0.2436, 0.6774], ["Hf", 0.6281, 0.8193, 0.4428], ["Hf", 0.3274, 0.6889, 0.1211], ["O", 0.6211, 0.7405, 0.2756], ["O", 0.7358, 0.5004, 0.9349], ["O", 0.0783, 0.1989, 0.2544], ["Hf", 0.3562, 0.6671, 0.8029], ["N", 0.0373, 0.6835, 0.5131], ["Hf", 0.1248, 0.5766, 0.6423], ["Hf", 0.6938, 0.1459, 0.0515], ["O", 0.5241, 0.2382, 0.6625], ["O", 0.7942, 0.09, 0.6842], ["O", 0.2161, 0.5655, 0.0557], ["O", 0.4524, 0.3486, 0.8691], ["O", 0.9274, 0.4378, 0.4543], ["O", 0.5003, 0.6205, 0.1033], ["O", 0.056, 0.4042, 0.6664], ["O", 0.8088, 0.0339, 0.9466], ["Hf", 0.5379, 0.5726, 0.2714], ["Hf", 0.4284, 0.939, 0.957], ["O", 0.3274, 0.0565, 0.4474], ["O", 0.2681, 0.259, 0.4019], ["O", 0.4392, 0.4158, 0.2435], ["O", 0.2897, 0.2453, 0.6557], ["O", 0.0831, 0.8675, 0.7968], ["Mg", 0.9043, 0.4921, 0.8601], ["O", 0.03, 0.1648, 0.8034], ["Hf", 0.1601, 0.1002, 0.113], ["Hf", 0.3998, 0.384, 0.7074], ["O", 0.6637, 0.1954, 0.8614], ["O", 0.723, 0.5647, 0.1554], ["Mg", 0.0465, 0.5427, 0.3855], ["O", 0.9307, 0.8545, 0.2422], ["O", 0.239, 0.8073, 0.4118], ["O", 0.5389, 0.049, 0.0579], ["O", 0.7891, 0.7189, 0.4115], ["Hf", 0.6204, 0.3735, 0.8586], ["O", 0.0441, 0.1625, 0.5423], ["N", 0.201, 0.998, 0.2645], ["Hf", 0.4051, 0.9193, 0.6443], ["N", 0.2441, 0.7216, 0.6537], ["Hf", 0.8712, 0.9247, 0.083], ["O", 0.9679, 0.4733, 0.0284], ["O", 0.1576, 0.2602, 0.0457], ["O", 0.523, 0.627, 0.8705], ["O", 0.757, 0.9556, 0.4532], ["O", 0.7185, 0.235, 0.2229], ["Hf", 0.8675, 0.7025, 0.5667], ["Hf", 0.8104, 0.3345, 0.3789], ["Hf", 0.3494, 0.6731, 0.4782], ["Hf", 0.9216, 0.7753, 0.8193], ["O", 0.279, 0.5106, 0.7501], ["Hf", 0.6044, 0.0947, 0.7169], ["N", 0.9842, 0.7652, 0.9855], ["O", 0.6879, 0.7888, 0.6087], ["O", 0.1495, 0.4463, 0.2736], ["O", 0.9006, 0.3757, 0.2248], ["O", 0.9211, 0.8658, 0.6402], ["Mg", 0.5651, 0.3094, 0.2398], ["Hf", 0.6285, 0.6585, 0.7191], ["O", 0.264, 0.0103, 0.9986], ["N", 0.1644, 0.7759, 0.1474], ["Hf", 0.157, 0.1185, 0.3986], ["N", 0.4326, 0.3934, 0.5076], ["O", 0.7448, 0.721, 0.8414]]}, "structure_after_r2scan": {"lattice_angstrom": [[11.165, 0.007, 0.042], [0.007, 11.471, 0.232], [0.042, 0.232, 11.43]], "sites_fractional": [["O", 0.5401, 0.6226, 0.4684], ["O", 0.6575, 0.4397, 0.344], ["O", 0.9742, 0.6193, 0.2412], ["O", 0.4705, 0.7472, 0.6994], ["N", 0.3104, 0.7875, 0.9306], ["O", 0.5476, 0.1982, 0.3758], ["Hf", 0.426, 0.2017, 0.5056], ["Hf", 0.1474, 0.872, 0.9618], ["Hf", 0.0606, 0.6357, 0.0851], ["O", 0.0486, 0.9577, 0.4577], ["Hf", 0.3071, 0.4286, 0.3656], ["O", 0.0378, 0.0012, 0.047], ["N", 0.743, 0.0166, 0.1758], ["Hf", 0.7875, 0.4025, 0.0921], ["Hf", 0.0675, 0.3553, 0.1565], ["O", 0.4063, 0.8605, 0.1685], ["Hf", 0.6493, 0.6649, 0.001], ["Mg", 0.8678, 0.4174, 0.6196], ["N", 0.5618, 0.4763, 0.7082], ["O", 0.7643, 0.5653, 0.6207], ["Hf", 0.6861, 0.0814, 0.3353], ["Hf", 0.3719, 0.927, 0.3337], ["Hf", 0.5997, 0.8906, 0.1555], ["O", 0.8329, 0.159, 0.4216], ["N", 0.3611, 0.6263, 0.3055], ["N", 0.5563, 0.955, 0.3237], ["Hf", 0.8904, 0.0321, 0.5397], ["O", 0.5272, 0.0381, 0.5687], ["O", 0.8452, 0.2582, 0.0035], ["N", 0.7526, 0.7919, 0.0906], ["Hf", 0.1225, 0.8481, 0.6125], ["O", 0.8299, 0.3526, 0.7816], ["O", 0.2468, 0.9668, 0.6354], ["O", 0.4463, 0.8303, 0.4828], ["Hf", 0.1007, 0.8498, 0.2986], ["O", 0.2218, 0.5323, 0.4885], ["Hf", 0.8601, 0.1842, 0.8391], ["N", 0.9748, 0.6274, 0.7501], ["O", 0.5542, 0.8225, 0.9928], ["Hf", 0.6003, 0.4553, 0.5336], ["N", 0.4848, 0.988, 0.7909], ["O", 0.7319, 0.3372, 0.5438], ["O", 0.6211, 0.3297, 0.0495], ["Hf", 0.8141, 0.7009, 0.239], ["Hf", 0.1127, 0.2431, 0.6692], ["Hf", 0.6306, 0.8171, 0.4403], ["Hf", 0.3291, 0.6951, 0.1242], ["O", 0.6224, 0.74, 0.2766], ["O", 0.7358, 0.501, 0.9359], ["O", 0.081, 0.1973, 0.252], ["Hf", 0.3527, 0.6646, 0.8107], ["N", 0.0379, 0.6819, 0.5122], ["Hf", 0.1247, 0.5749, 0.6441], ["Hf", 0.6911, 0.1478, 0.0517], ["O", 0.5204, 0.2379, 0.66], ["O", 0.7984, 0.0913, 0.6853], ["O", 0.2223, 0.5767, 0.0476], ["O", 0.4505, 0.3383, 0.869], ["O", 0.9274, 0.4343, 0.4515], ["O", 0.5026, 0.6237, 0.1083], ["O", 0.0523, 0.4031, 0.6619], ["O", 0.8086, 0.0404, 0.949], ["Hf", 0.538, 0.5727, 0.2747], ["Hf", 0.4297, 0.9405, 0.9526], ["O", 0.3305, 0.0595, 0.4386], ["O", 0.2626, 0.2614, 0.4083], ["O", 0.4378, 0.4199, 0.2474], ["O", 0.2869, 0.244, 0.6573], ["O", 0.0851, 0.87, 0.7936], ["Mg", 0.9046, 0.4897, 0.8608], ["O", 0.0311, 0.1698, 0.8028], ["Hf", 0.1619, 0.1013, 0.1069], ["Hf", 0.3952, 0.3793, 0.7121], ["O", 0.6614, 0.1969, 0.8592], ["O", 0.7272, 0.5647, 0.1539], ["Mg", 0.0473, 0.5434, 0.3863], ["O", 0.9282, 0.8522, 0.2418], ["O", 0.2406, 0.8075, 0.4101], ["O", 0.5384, 0.0473, 0.0531], ["O", 0.7913, 0.7171, 0.4117], ["Hf", 0.6206, 0.374, 0.8624], ["O", 0.0425, 0.1575, 0.5405], ["N", 0.2007, 0.998, 0.2612], ["Hf", 0.4136, 0.9157, 0.6446], ["N", 0.2459, 0.7173, 0.6533], ["Hf", 0.8703, 0.927, 0.0834], ["O", 0.9694, 0.4746, 0.0313], ["O", 0.1583, 0.2634, 0.0448], ["O", 0.5213, 0.6212, 0.8758], ["O", 0.7591, 0.9531, 0.4523], ["O", 0.7163, 0.2363, 0.2193], ["Hf", 0.8669, 0.7038, 0.5679], ["Hf", 0.8086, 0.3341, 0.3824], ["Hf", 0.3482, 0.6725, 0.4772], ["Hf", 0.923, 0.7743, 0.8188], ["O", 0.2778, 0.5085, 0.7539], ["Hf", 0.6062, 0.0988, 0.7156], ["N", 0.9854, 0.7681, 0.9847], ["O", 0.6857, 0.7832, 0.6071], ["O", 0.1499, 0.4487, 0.2701], ["O", 0.901, 0.3697, 0.2262], ["O", 0.9214, 0.863, 0.6397], ["Mg", 0.5615, 0.3106, 0.2401], ["Hf", 0.6276, 0.6538, 0.723], ["O", 0.2654, 0.0139, 0.9943], ["N", 0.1627, 0.7769, 0.1481], ["Hf", 0.1569, 0.1153, 0.3948], ["N", 0.4323, 0.3921, 0.5077], ["O", 0.7447, 0.7209, 0.841]]}, "run_times": ["r²SCAN and HSE06 on the channel's crystal in our DFT code (8 atoms): 40 s on 16 vCPUs (AMD EPYC).", "melt, quench and vibrations of the glass with PET-MAD, 6 runs (109 atoms): 1,259 to 2,112 s each on 4 vCPUs (AMD EPYC, Intel Xeon).", "r²SCAN relaxation of the glass in our DFT code, 6 runs (109 atoms): 216 to 1,172 s each on 16 vCPUs (AMD EPYC, Intel Xeon).", "levels of the glass in our DFT code, once with HSE06 and twice with dielectric-dependent PBE0, 6 runs (109 atoms): 766 to 1,844 s each on 16 vCPUs (Intel Xeon).", "melt and quench of the insulator on the channel with PET-MAD, 10 runs (223 atoms): 515 to 1,084 s each on 16 vCPUs (AMD EPYC, Intel Xeon).", "r²SCAN relaxation of the stack in our DFT code, 10 runs (223 atoms): 177 to 612 s each on 16 vCPUs (AMD EPYC, Intel Xeon)."]}